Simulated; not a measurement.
{"formula": "LuScO3", "space_group": "P6_3cm", "property": "phonon spectrum", "method": {"name": "harmonic phonons by finite displacements in r²SCAN", "program": "The DFT code for the forces and phonopy 4.13 for the interpolation, with our own scripts for the force constants and sums", "known_error": "In our tests of r²SCAN on insulators without moments, the highest optical frequency at Γ, without any longitudinal shift, was typically 1.3% from the measured one (91 crystals) and the entropy at 298 K 1.2% (62), with nine in ten within about 6 and 4%, but one soft polar mode was 30% too low."}, "notes": ["The force constants are from frozen waves at 4 distinct wavevectors, on a superlattice that is at least 12 Å across.", "The LO–TO splitting is from Born charges and ε∞ found by perturbation theory with r²SCAN.", "The sums over the modes are given whether or not the crystal survives to each temperature, and leave out anharmonicity and thermal expansion.", "An instability between the calculated wavevectors could be missed, as could a weak one to a uniform strain.", "The Debye temperature is that of a Debye spectrum with the same mean frequency, and can lie far from the usual one, which rests on the sound waves.", "The dispersion's lines are in the reciprocal axes of the conventional cell, and run from Γ up to the wave that doubles the primitive cell. A point with * is interpolated, which is least sure for the lowest branches, and can make a real mode imaginary. At ζ = 0 the longitudinal modes have their shift for that direction.", "The remaining notes are on the crystal's structure and ground state.", "The gap in r²SCAN is typically 20 to 30% too narrow, by our tests."], "structure": {"cell": {"a": 6.082, "c": 12.086}, "sites": [["Lu", "2a", 0, 0, 0], ["Lu", "4b", "1/3", "2/3", 0.0393], ["Sc", "6c", 0.3336, 0, 0.2729], ["O", "2a", 0, 0, 0.3013], ["O", "4b", "1/3", "2/3", 0.2504], ["O", "6c", 0.3055, 0, 0.1037], ["O", "6c", 0.3623, 0, 0.4405]], "relaxed_in": "r²SCAN", "starting_structure": "a calculated one from the Materials Project"}, "values": {"has_imaginary_modes": false, "highest_frequency_cm-1": 712, "optical_frequencies_at_gamma_cm-1": [67, 67, 76, 93, 106, 107, 116, 116, 125, 125, 139, 139, 140, 145, 145, 158, 158, 161, 161, 190, 196, 207, 246, 262, 264, 264, 265, 265, 270, 270, 275, 275, 284, 288, 288, 289, 289, 299, 313, 345, 356, 356, 358, 358, 363, 374, 374, 379, 382, 382, 393, 398, 404, 407, 407, 409, 411, 411, 432, 461, 461, 462, 464, 464, 482, 482, 488, 488, 508, 508, 511, 511, 514, 520, 520, 533, 533, 536, 536, 538, 635, 635, 636, 636, 645, 645, 712], "frequencies_at_zone_boundary_cm-1": {"A": [45, 45, 45, 45, 86, 86, 86, 86, 110, 110, 122, 122, 122, 122, 140, 140, 140, 140, 161, 161, 161, 161, 219, 219, 226, 226, 256, 256, 256, 256, 259, 259, 280, 280, 280, 280, 289, 289, 289, 289, 338, 338, 343, 343, 357, 357, 357, 357, 377, 377, 377, 377, 386, 386, 396, 396, 409, 409, 409, 409, 451, 451, 468, 468, 468, 468, 477, 477, 477, 477, 511, 511, 515, 515, 517, 517, 517, 517, 535, 535, 535, 535, 635, 635, 635, 635, 644, 644, 711, 711], "M": [75, 78, 91, 92, 99, 100, 102, 102, 104, 104, 111, 114, 116, 135, 145, 146, 153, 173, 175, 176, 177, 178, 183, 188, 206, 210, 211, 221, 235, 258, 261, 267, 273, 274, 302, 306, 307, 308, 308, 309, 317, 320, 324, 324, 332, 334, 346, 349, 368, 368, 372, 372, 381, 381, 389, 398, 401, 410, 413, 414, 426, 440, 444, 444, 457, 458, 478, 483, 488, 489, 494, 502, 503, 506, 509, 510, 511, 528, 543, 558, 586, 587, 612, 612, 643, 646, 669, 671, 672, 674], "L": [88, 88, 90, 90, 96, 96, 98, 98, 105, 105, 105, 105, 134, 134, 142, 142, 168, 168, 175, 175, 175, 175, 181, 181, 210, 210, 218, 218, 247, 247, 265, 265, 268, 268, 304, 304, 309, 309, 310, 310, 319, 319, 328, 328, 340, 340, 345, 345, 356, 356, 370, 370, 377, 377, 394, 394, 406, 406, 411, 411, 439, 439, 444, 444, 458, 458, 482, 482, 488, 488, 498, 498, 505, 505, 510, 510, 513, 513, 554, 554, 601, 601, 601, 601, 644, 644, 670, 670, 673, 673]}, "dispersion_cm-1": {"(ζ, 0, 0)": {"ζ = 0": [0, 0, 0, 67, 67, 76, 93, 106, 107, 116, 116, 125, 125, 139, 139, 140, 145, 145, 158, 158, 161, 161, 190, 196, 207, 246, 262, 264, 264, 265, 268, 270, 275, 275, 278, 284, 288, 289, 289, 299, 313, 345, 355, 356, 358, 358, 363, 374, 374, 379, 380, 382, 388, 393, 398, 404, 407, 409, 411, 411, 421, 432, 461, 461, 462, 464, 465, 482, 482, 488, 497, 508, 508, 511, 514, 519, 520, 520, 533, 533, 536, 538, 635, 635, 636, 636, 645, 645, 674, 712], "ζ = 1/4*": [49, 51, 78, 79, 82, 86, 96, 107, 107, 118, 123, 125, 127, 131, 134, 139, 144, 149, 170, 180, 180, 187, 196, 198, 214, 221, 225, 229, 236, 238, 252, 253, 278, 285, 289, 293, 294, 296, 300, 310, 317, 336, 339, 342, 347, 348, 357, 363, 366, 371, 379, 383, 388, 388, 397, 400, 402, 403, 410, 416, 418, 438, 454, 457, 458, 467, 472, 477, 482, 485, 494, 498, 500, 505, 513, 518, 519, 529, 541, 547, 554, 562, 621, 639, 640, 645, 647, 668, 680, 681], "ζ = 1/2": [75, 78, 91, 92, 99, 100, 102, 102, 104, 104, 111, 114, 116, 135, 145, 146, 153, 173, 175, 176, 177, 178, 183, 188, 206, 210, 211, 221, 235, 258, 261, 267, 273, 274, 302, 306, 307, 308, 308, 309, 317, 320, 324, 324, 332, 334, 346, 349, 368, 368, 372, 372, 381, 381, 389, 398, 401, 410, 413, 414, 426, 440, 444, 444, 457, 458, 478, 483, 488, 489, 494, 502, 503, 506, 509, 510, 511, 528, 543, 558, 586, 587, 612, 612, 643, 646, 669, 671, 672, 674]}, "(ζ, ζ, 0)": {"ζ = 0": [0, 0, 0, 67, 67, 76, 93, 106, 107, 116, 116, 125, 125, 139, 139, 140, 145, 145, 158, 158, 161, 161, 190, 196, 207, 246, 262, 264, 264, 265, 268, 270, 275, 275, 278, 284, 288, 289, 289, 299, 313, 345, 355, 356, 358, 358, 363, 374, 374, 379, 380, 382, 388, 393, 398, 404, 407, 409, 411, 411, 421, 432, 461, 461, 462, 464, 465, 482, 482, 488, 497, 508, 508, 511, 514, 519, 520, 520, 533, 533, 536, 538, 635, 635, 636, 636, 645, 645, 674, 712], "ζ = 1/3*": [78, 78, 87, 90, 90, 98, 100, 100, 102, 108, 108, 116, 130, 130, 142, 164, 164, 164, 165, 166, 167, 167, 168, 168, 203, 203, 226, 226, 235, 260, 285, 285, 290, 299, 300, 300, 309, 310, 310, 314, 316, 316, 322, 324, 325, 325, 342, 342, 367, 367, 379, 379, 380, 388, 388, 396, 396, 400, 400, 406, 434, 434, 435, 446, 448, 448, 486, 486, 494, 494, 494, 503, 503, 505, 508, 509, 509, 511, 573, 573, 574, 594, 599, 599, 660, 660, 662, 665, 665, 671], "ζ = 1/2": [75, 78, 91, 92, 99, 100, 102, 102, 104, 104, 111, 114, 116, 135, 145, 146, 153, 173, 175, 176, 177, 178, 183, 188, 206, 210, 211, 221, 235, 258, 261, 267, 273, 274, 302, 306, 307, 308, 308, 309, 317, 320, 324, 324, 332, 334, 346, 349, 368, 368, 372, 372, 381, 381, 389, 398, 401, 410, 413, 414, 426, 440, 444, 444, 457, 458, 478, 483, 488, 489, 494, 502, 503, 506, 509, 510, 511, 528, 543, 558, 586, 587, 612, 612, 643, 646, 669, 671, 672, 674]}, "(0, 0, ζ)": {"ζ = 0": [0, 0, 0, 67, 67, 76, 93, 106, 110, 116, 116, 125, 125, 139, 139, 140, 145, 145, 158, 158, 161, 161, 196, 207, 223, 254, 262, 264, 264, 265, 265, 270, 270, 275, 275, 284, 288, 288, 289, 289, 299, 313, 355, 356, 356, 358, 358, 363, 374, 374, 379, 382, 382, 393, 398, 407, 407, 407, 411, 411, 431, 461, 461, 462, 464, 464, 482, 482, 488, 488, 508, 508, 511, 511, 514, 520, 520, 521, 533, 533, 536, 536, 635, 635, 636, 636, 644, 645, 709, 712], "ζ = 1/4*": [24, 24, 44, 61, 61, 79, 91, 106, 110, 118, 118, 124, 124, 124, 139, 139, 143, 143, 159, 159, 161, 161, 206, 212, 223, 247, 254, 259, 259, 259, 259, 272, 275, 275, 279, 279, 289, 289, 289, 289, 315, 326, 352, 356, 356, 356, 358, 358, 375, 375, 380, 380, 380, 394, 398, 398, 408, 408, 410, 410, 439, 459, 464, 464, 466, 466, 480, 480, 484, 484, 509, 510, 514, 514, 514, 519, 520, 520, 534, 534, 536, 536, 635, 635, 636, 636, 644, 645, 710, 712], "ζ = 1/2": [45, 45, 45, 45, 86, 86, 86, 86, 110, 110, 122, 122, 122, 122, 140, 140, 140, 140, 161, 161, 161, 161, 219, 219, 226, 226, 256, 256, 256, 256, 259, 259, 280, 280, 280, 280, 289, 289, 289, 289, 338, 338, 343, 343, 357, 357, 357, 357, 377, 377, 377, 377, 386, 386, 396, 396, 409, 409, 409, 409, 451, 451, 468, 468, 468, 468, 477, 477, 477, 477, 511, 511, 515, 515, 517, 517, 517, 517, 535, 535, 535, 535, 635, 635, 635, 635, 644, 644, 711, 711]}}, "density_of_states": {"bin_width_cm-1": 40, "percent_of_modes": [0, 3, 10, 7, 6, 6, 4, 9, 9, 9, 6, 6, 11, 3, 3, 2, 6, 0]}, "mean_frequency_cm-1": 342, "mean_frequency_by_element_cm-1": {"Lu": 130, "Sc": 310, "O": 424}, "debye_temperature_of_the_mean_frequency_K": 657, "widest_gap_cm-1": 0, "zero_point_energy_meV_per_atom": 63.7, "vibrational_free_energy_meV_per_atom": {"50 K": 64, "100 K": 62, "200 K": 53, "298 K": 37, "600 K": -50, "1000 K": -222}, "vibrational_entropy_J_per_K_mol_atoms": {"50 K": 1.2, "100 K": 4.6, "200 K": 12.6, "298 K": 19.6, "600 K": 34.7, "1000 K": 47.0}, "isochoric_heat_capacity_J_per_K_mol_atoms": {"50 K": 2.8, "100 K": 7.6, "200 K": 15.4, "298 K": 19.5, "600 K": 23.3, "1000 K": 24.3}, "isochoric_specific_heat_at_298_K_J_per_g_K": 0.363, "mean_on_site_force_constant_N_per_m": {"Lu": 218, "Sc": 301, "O": 188}, "rms_displacement_along_one_axis_at_298_K_Å": {"Lu": 0.064, "Sc": 0.062, "O": 0.074}, "rms_displacement_along_one_axis_at_0_K_Å": {"Lu": 0.03, "Sc": 0.039, "O": 0.054}, "rms_displacement_by_axis_at_298_K_Å": {"Lu": {"c": 0.069, "perpendicular to c": 0.061}, "Sc": {"c": 0.061, "perpendicular to c": 0.063}, "O": {"c": 0.073, "perpendicular to c": 0.074}}}, "ground_state": {"method": "r²SCAN", "program": "dft", "energy_above_hull_meV_per_atom": 45, "magnetic_order": "none"}, "notes_on_the_results": {"notes": ["The optical frequencies at Γ are without the shift of the longitudinal modes, which takes none above the highest.", "The zone's boundary is listed only where a wave doubles the cell. The softest mode there has 74% of its kinetic energy on Lu, 14% on O and 12% on Sc, and moves the atoms mostly perpendicular to c. Lu moves furthest.", "The spectrum has no gap wider than 6 cm⁻¹."]}, "run_times": {"this_property": ["r²SCAN single point (30 atoms, 144 k-points): 63 s on 4 vCPUs (AMD EPYC).", "r²SCAN single point, 59 runs: from 57 s (30 atoms, 144 k-points) to 4.7 min (60 atoms, 72 k-points) on 16 vCPUs, summing to 1.9 h.", "r²SCAN single point, 21 runs: from 67 s (30 atoms, 144 k-points) to 3.1 min (60 atoms, 72 k-points) on 16 vCPUs (AMD EPYC), summing to 51 min.", "r²SCAN DFPT permittivity and Born charges with their ground state (30 atoms, 32 k-points, further k-points of its own for the field's response): 1.8 min on 4 vCPUs (AMD EPYC).", "phonopy, phonon spectrum and thermal properties from given force constants (30 atoms): 6 s on 4 vCPUs (AMD EPYC).", "phonopy, phonon density of states from given force constants (30 atoms): 3 s on 4 vCPUs (AMD EPYC).", "phonopy, phonon dispersion from given force constants (30 atoms): 2 s on 4 vCPUs (AMD EPYC).", "Together these used 45 vCPU-hours."]}}